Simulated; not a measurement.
{"subject": "Diffusion of Zn along the Σ9 (114)[1-10] symmetric tilt boundary of Rh (fcc)", "series": ["Solutes and the host's own atoms diffusing along the Σ9 (114)[1-10] symmetric tilt boundary of Rh (fcc), in which the moving element changes", "Diffusion of Zn along grain boundaries of Rh (fcc), in which the boundary changes", "Diffusion of Zn along the Σ9 (114)[1-10] symmetric tilt boundary of metals, in which the host changes"], "method": "Plane-wave PAW r²SCAN, at a cutoff of 450 eV, with no spin–orbit coupling, zero-point energy, tunnelling or entropy. The periodic cell has 216 sites and one defect, 10.7 Å from its images. Its size is fixed, as are the atoms at its second boundary, 12.3 Å away. The perfect crystal's cell has 108 sites, and meshes that are about as dense. A learned potential proposed the defect's forms and the hops between them, some of several atoms at once, within about 4.5 Å of the boundary. An optimiser of ours then relaxed on r²SCAN's forces the forms that might be lowest, and the forms and saddles of the lowest routes, aiming at 0.03 eV/Å, on 4 k-points and with a Gaussian smearing of 0.25 eV. Those runs had no spin. It passed by those of the host's hops that the potential, corrected by the case's DFT results, put about 0.3 eV or more under their route's top. Hops in which atoms pass from site to site in a ring round the cell were left out. Each relaxed hop was traced from end to end, in steps that move no atom by more than about 1 Å, so a short one may have no points but its ends and its top. No frequencies were calculated. Each energy is a single point on 20 k-points, with a search for lower electronic states, extrapolated from a smearing of 0.15 eV. There the program solves a few k-points and interpolates to the rest, and the search's trials take a coarser mesh. The other methods are such single points on r²SCAN's deciding structures, on 20 k-points, scaled to their own volume of Rh: PBEsol (360 eV, lengths × 0.9943) and RPBE (360 eV, lengths × 1.0142). Lengths, charges and moments are r²SCAN's. A route is a chain of hops that carries Zn on without end, at least partly along the named direction, and its migration barrier is its highest point over that defect's lowest form. A guest and its vacancy or extra atom travel together, within about half the cell's width, so routes on which they part are left out. Each activation energy counts from the lowest state in its own cell, so where the boundary binds the mover it can have a higher one than the crystal and still carry more. An activation energy adds the cost of forming that defect from the lowest state of Zn in the same cell, with the host's atoms taken from or given to the perfect crystal.", "known_errors": "In random cases without a gap, a second search, twice as hard and on another potential, changed the easiest direction's value by 0.03 eV on average (2% of the mean value), and by over 0.1 eV in 4 of 32, and the other direction's by 0.02 eV on average (1% of the mean value), and by over 0.1 eV in 3 of 32. In tests, mostly of metals' grain boundaries, a new search in a cell of about twice the area changed the easiest direction's value by 0.15 eV on average (8% of the mean value), and by over 0.1 eV in 7 of 12, and the other direction's by 0.13 eV on average (6% of the mean value), and by over 0.1 eV in 3 of 11. One ordered boundary or interface at 0 K isn't a real one, which is more disordered and has many routes.", "lab_check": "This sort missed its lab check, of activation energies in metals. Differences between guests in one metal were off by 0.41 eV, or 148% of their measured size. Differences between metals' self-diffusion were off by 0.50 eV, or 54% of their measured size. Most guests' measurements are of the triple product, which includes segregation, and were compared with the route's top over the guest in the perfect crystal. The median of three of our higher-energy boundaries stood for a polycrystal. Each was taken in its easiest direction, though a real polycrystal needs the harder ones too.", "clean_boundary": {"method": "r²SCAN", "crystal": "fcc", "sigma": 9, "disorientation_deg": 38.94, "energy_J_m2": 1.258, "excess_volume_A": 0.16, "work_of_separation_J_m2": 4.35, "roomiest_hole_radius_A": 2.01, "roomiest_hole_radius_in_the_bulk_A": 1.9, "repeat_in_coincidence_cells": 1, "found_by": "A search of 1,774 trials on interatomic potentials, ranked by the learned PET-MAD, varied the grains' slide, the boundary's number of atoms and its repeat, at the crystal's composition. r²SCAN relaxed the lowest candidates, and this is the lowest of those that ended soundly, or the simplest that ties with it. Another form lies within 3% of its energy."}, "in_the_perfect_crystal": [{"defect": "Zn on a site", "searched": {"PET-MAD": {"starts": 5, "forms": 1}, "r²SCAN": {"forms": 1}}, "forms": [{"form": "A", "Zn": {"neighbours_A": {"Rh": [2.69, 2.69, 2.69, 2.69, 2.69, 2.69, 2.69, 2.69, 2.69, 2.69, 2.69, 2.69]}, "next_atom_beyond_those_A": 3.79, "Voronoi_volume_A3": 13.7, "from_the_nearest_Rh_site_A": 0.0, "Bader_charge_e": 0.52}, "over_the_lowest_form_eV": {"r²SCAN": 0.0}}], "lowest_form_over_the_lowest_state_of_Zn_here_eV": {"r²SCAN": 0.0, "PBEsol": 0.0, "RPBE": 0.0}}, {"defect": "Zn in place of Rh, with one Rh vacancy", "searched": {"PET-MAD": {"starts": 20, "forms": 5, "paths": 11}, "r²SCAN": {"forms": 4, "paths": 2, "further_tops_looked_at": 2}}, "forms": [{"form": "A", "Zn": {"neighbours_A": {"Rh": [2.68, 2.68, 2.68, 2.68, 2.69, 2.69, 2.7, 2.7, 2.7, 2.7, 2.71, 2.73]}, "next_atom_beyond_those_A": 3.77, "Voronoi_volume_A3": 13.8, "from_the_nearest_Rh_site_A": 0.03, "Bader_charge_e": 0.53}, "emptiest_Rh_site_before_it_was_emptied": {"neighbours_A": {"Rh": [2.69, 2.69, 2.69, 2.69, 2.69, 2.69, 2.69, 2.69, 2.69, 2.69, 2.69, 2.69]}, "next_atom_beyond_those_A": 3.8, "Voronoi_volume_A3": 13.7}, "nearest_atom_to_that_site_now_A": 2.63, "Zn_to_that_A": 5.35, "over_the_lowest_form_eV": {"r²SCAN": 0.0}}, {"form": "B", "Zn": {"neighbours_A": {"Rh": [2.65, 2.65, 2.65, 2.65, 2.67, 2.68, 2.72, 2.72, 2.72, 2.72, 2.76]}, "next_atom_beyond_those_A": 3.7, "Voronoi_volume_A3": 14.9, "from_the_nearest_Rh_site_A": 0.08, "Bader_charge_e": 0.5}, "emptiest_Rh_site_before_it_was_emptied": {"neighbours_A": {"Rh": [2.69, 2.69, 2.69, 2.69, 2.69, 2.69, 2.69, 2.69, 2.69, 2.69, 2.69, 2.69]}, "next_atom_beyond_those_A": 3.8, "Voronoi_volume_A3": 13.7}, "nearest_atom_to_that_site_now_A": 2.61, "Zn_to_that_A": 2.61, "over_the_lowest_form_eV": {"r²SCAN": 0.01}}, {"form": "C", "Zn": {"neighbours_A": {"Rh": [2.68, 2.68, 2.68, 2.69, 2.69, 2.69, 2.69, 2.69, 2.69, 2.69, 2.71, 2.71]}, "next_atom_beyond_those_A": 3.79, "Voronoi_volume_A3": 13.8, "from_the_nearest_Rh_site_A": 0.0, "Bader_charge_e": 0.51}, "emptiest_Rh_site_before_it_was_emptied": {"neighbours_A": {"Rh": [2.69, 2.69, 2.69, 2.69, 2.69, 2.69, 2.69, 2.69, 2.69, 2.69, 2.69, 2.69]}, "next_atom_beyond_those_A": 3.8, "Voronoi_volume_A3": 13.7}, "nearest_atom_to_that_site_now_A": 2.64, "Zn_to_that_A": 4.65, "over_the_lowest_form_eV": {"r²SCAN": 0.03}}, {"form": "D", "Zn": {"neighbours_A": {"Rh": [2.68, 2.68, 2.69, 2.69, 2.69, 2.69, 2.69, 2.69, 2.69, 2.69, 2.7, 2.7]}, "next_atom_beyond_those_A": 3.79, "Voronoi_volume_A3": 13.8, "from_the_nearest_Rh_site_A": 0.0, "Bader_charge_e": 0.51}, "emptiest_Rh_site_before_it_was_emptied": {"neighbours_A": {"Rh": [2.69, 2.69, 2.69, 2.69, 2.69, 2.69, 2.69, 2.69, 2.69, 2.69, 2.69, 2.69]}, "next_atom_beyond_those_A": 3.8, "Voronoi_volume_A3": 13.7}, "nearest_atom_to_that_site_now_A": 2.64, "Zn_to_that_A": 6.01, "over_the_lowest_form_eV": {"r²SCAN": 0.07}}], "lowest_form_over_the_lowest_state_of_Zn_here_eV": {"r²SCAN": 1.78, "PBEsol": 2.0, "RPBE": 1.65}, "main_hops": [{"hop": 1, "between_forms": ["B", "B"], "atoms_that_move_A": [["Zn", 2.53]], "Zn_at_the_top": {"neighbours_A": {"Rh": [2.43, 2.43, 2.43, 2.43]}, "next_atom_beyond_those_A": 2.94, "Voronoi_volume_A3": 17.1, "Bader_charge_e": 0.53}, "top_over_its_two_ends_eV": {"r²SCAN": [0.7, 0.7]}, "top_over_the_lowest_form_eV": {"r²SCAN": 0.71}}, {"hop": 2, "between_forms": ["B", "B"], "atoms_that_move_A": [["Rh", 2.65]], "Rh_at_the_top": {"neighbours_A": {"Rh": [2.44, 2.48, 2.5, 2.85, 2.86, 2.97, 2.97], "Zn": [2.45]}, "next_atom_beyond_those_A": 3.47, "Voronoi_volume_A3": 17.2, "Bader_charge_e": -0.0}, "top_over_its_two_ends_eV": {"r²SCAN": [1.69, 1.69]}, "top_over_the_lowest_form_eV": {"r²SCAN": 1.7}}], "lowest_route_in_any_direction": {"hops_in_a_repeat": 4, "repeat_A": 2.69, "highest_hop": 2, "migration_barrier_eV": {"r²SCAN": 1.7, "PBEsol": 1.82, "RPBE": 1.59}}}, {"defect": "Zn as an interstitial, or on a site beside an interstitial Rh atom", "not_calculated": "The learned potential put this defect's forms, and any routes that it found, over 1 eV above another's."}], "at_the_boundary": [{"defect": "Zn on a site", "searched": {"PET-MAD": {"starts": 26, "forms": 10}, "r²SCAN": {"forms": 6}}, "forms": [{"form": "A", "Zn": {"height_A": 2.21, "neighbours_A": {"Rh": [2.67, 2.67, 2.74, 2.79, 2.82, 2.82, 2.84, 2.84, 2.86, 2.86, 2.86, 2.86, 2.99]}, "next_atom_beyond_those_A": 3.83, "Voronoi_volume_A3": 15.3, "from_the_nearest_Rh_site_A": 0.01, "Bader_charge_e": 0.54}, "over_the_lowest_form_eV": {"r²SCAN": 0.0}}, {"form": "B", "Zn": {"height_A": 1.11, "neighbours_A": {"Rh": [2.56, 2.56, 2.59, 2.64, 2.64, 2.69, 2.69, 2.81, 2.81, 2.89, 2.9, 2.94]}, "next_atom_beyond_those_A": 3.58, "Voronoi_volume_A3": 14.2, "from_the_nearest_Rh_site_A": 0.06, "Bader_charge_e": 0.52}, "over_the_lowest_form_eV": {"r²SCAN": 0.07}}, {"form": "C", "Zn": {"height_A": 0.64, "neighbours_A": {"Rh": [2.56, 2.56, 2.59, 2.6, 2.61, 2.61, 2.69, 2.69, 2.72, 2.72, 2.98]}, "next_atom_beyond_those_A": 3.61, "Voronoi_volume_A3": 13.9, "from_the_nearest_Rh_site_A": 0.02, "Bader_charge_e": 0.49}, "over_the_lowest_form_eV": {"r²SCAN": 0.11}}], "lowest_form_over_the_lowest_state_of_Zn_here_eV": {"r²SCAN": 0.0, "PBEsol": 0.0, "RPBE": 0.0}}, {"defect": "Zn in place of Rh, with one Rh vacancy", "searched": {"PET-MAD": {"starts": 242, "forms": 229, "paths": 526}, "r²SCAN": {"forms": 41, "paths": 14, "further_tops_looked_at": 10}}, "forms": [{"form": "A", "Zn": {"height_A": 0.1, "neighbours_A": {"Rh": [2.53, 2.55, 2.6, 2.61, 2.67, 2.68, 2.73, 2.77, 2.84, 2.84, 2.86, 2.87]}, "next_atom_beyond_those_A": 3.61, "Voronoi_volume_A3": 14.0, "from_the_nearest_Rh_site_A": 0.03, "Bader_charge_e": 0.49}, "emptiest_Rh_site_before_it_was_emptied": {"height_A": 0.66, "neighbours_A": {"Rh": [2.57, 2.58, 2.58, 2.6, 2.63, 2.63, 2.69, 2.69, 2.71, 2.71, 3.01]}, "next_atom_beyond_those_A": 3.61, "Voronoi_volume_A3": 13.9}, "nearest_atom_to_that_site_now_A": 2.47, "Zn_to_that_A": 4.62, "over_the_lowest_form_eV": {"r²SCAN": 0.0}}, {"form": "B", "Zn": {"height_A": 1.75, "neighbours_A": {"Rh": [2.56, 2.56, 2.63, 2.63, 2.63, 2.63, 2.71, 2.72, 2.73, 2.74, 2.78, 2.93]}, "next_atom_beyond_those_A": 3.7, "Voronoi_volume_A3": 13.6, "from_the_nearest_Rh_site_A": 0.05, "Bader_charge_e": 0.48}, "emptiest_Rh_site_before_it_was_emptied": {"height_A": 0.66, "neighbours_A": {"Rh": [2.57, 2.58, 2.58, 2.6, 2.63, 2.63, 2.69, 2.69, 2.71, 2.71, 3.01]}, "next_atom_beyond_those_A": 3.61, "Voronoi_volume_A3": 13.9}, "nearest_atom_to_that_site_now_A": 2.47, "Zn_to_that_A": 4.7, "over_the_lowest_form_eV": {"r²SCAN": 0.02}}, {"form": "C", "Zn": {"height_A": 1.1, "neighbours_A": {"Rh": [2.55, 2.56, 2.61, 2.64, 2.64, 2.68, 2.68, 2.83, 2.83, 2.91, 2.95, 2.95]}, "next_atom_beyond_those_A": 3.59, "Voronoi_volume_A3": 14.3, "from_the_nearest_Rh_site_A": 0.03, "Bader_charge_e": 0.51}, "emptiest_Rh_site_before_it_was_emptied": {"height_A": 0.66, "neighbours_A": {"Rh": [2.57, 2.58, 2.58, 2.6, 2.63, 2.63, 2.69, 2.69, 2.71, 2.71, 3.01]}, "next_atom_beyond_those_A": 3.61, "Voronoi_volume_A3": 13.9}, "nearest_atom_to_that_site_now_A": 2.48, "Zn_to_that_A": 4.4, "over_the_lowest_form_eV": {"r²SCAN": 0.08}}, {"form": "D", "Zn": {"height_A": 0.08, "neighbours_A": {"Rh": [2.53, 2.54, 2.6, 2.61, 2.64, 2.66, 2.72, 2.74, 2.87, 2.87, 2.88]}, "next_atom_beyond_those_A": 3.48, "Voronoi_volume_A3": 14.7, "from_the_nearest_Rh_site_A": 0.03, "Bader_charge_e": 0.48}, "emptiest_Rh_site_before_it_was_emptied": {"height_A": 1.08, "neighbours_A": {"Rh": [2.57, 2.58, 2.58, 2.67, 2.67, 2.69, 2.69, 2.83, 2.83, 2.83, 2.83, 2.9]}, "next_atom_beyond_those_A": 3.63, "Voronoi_volume_A3": 14.1}, "nearest_atom_to_that_site_now_A": 2.42, "Zn_to_that_A": 2.82, "over_the_lowest_form_eV": {"r²SCAN": 0.16}}, {"form": "E", "Zn": {"height_A": 1.1, "neighbours_A": {"Rh": [2.53, 2.56, 2.56, 2.63, 2.65, 2.7, 2.71, 2.84, 2.86, 2.86, 2.89]}, "next_atom_beyond_those_A": 3.59, "Voronoi_volume_A3": 14.9, "from_the_nearest_Rh_site_A": 0.03, "Bader_charge_e": 0.49}, "emptiest_Rh_site_before_it_was_emptied": {"height_A": 0.06, "neighbours_A": {"Rh": [2.59, 2.59, 2.63, 2.63, 2.67, 2.67, 2.69, 2.69, 2.83, 2.83, 2.85, 2.85]}, "next_atom_beyond_those_A": 3.61, "Voronoi_volume_A3": 14.0}, "nearest_atom_to_that_site_now_A": 2.48, "Zn_to_that_A": 2.85, "over_the_lowest_form_eV": {"r²SCAN": 0.19}}, {"form": "F", "Zn": {"height_A": 1.13, "neighbours_A": {"Rh": [2.49, 2.56, 2.57, 2.6, 2.64, 2.73, 2.8, 2.84, 2.9, 2.93, 2.96]}, "next_atom_beyond_those_A": 3.54, "Voronoi_volume_A3": 15.1, "from_the_nearest_Rh_site_A": 0.08, "Bader_charge_e": 0.5}, "emptiest_Rh_site_before_it_was_emptied": {"height_A": 1.08, "neighbours_A": {"Rh": [2.57, 2.58, 2.58, 2.67, 2.67, 2.69, 2.69, 2.83, 2.83, 2.83, 2.83, 2.9]}, "next_atom_beyond_those_A": 3.63, "Voronoi_volume_A3": 14.1}, "nearest_atom_to_that_site_now_A": 2.43, "Zn_to_that_A": 2.64, "over_the_lowest_form_eV": {"r²SCAN": 0.21}}], "lowest_form_over_the_lowest_state_of_Zn_here_eV": {"r²SCAN": 1.33, "PBEsol": 1.51, "RPBE": 1.29}, "main_hops": [{"hop": 1, "between_forms": ["E", "D"], "atoms_that_move_A": [["Zn", 2.83]], "Zn_at_the_top": {"height_A": 0.53, "neighbours_A": {"Rh": [2.39, 2.43, 2.45, 2.56, 2.59, 2.83, 2.88, 2.9]}, "next_atom_beyond_those_A": 3.16, "Voronoi_volume_A3": 16.6, "Bader_charge_e": 0.51}, "top_over_its_two_ends_eV": {"r²SCAN": [0.56, 0.59]}, "top_over_the_lowest_form_eV": {"r²SCAN": 0.75}}, {"hop": 2, "between_forms": ["one that isn't listed", "D"], "atoms_that_move_A": [["Rh", 2.36]], "Rh_at_the_top": {"height_A": 1.47, "neighbours_A": {"Zn": [2.51], "Rh": [2.52, 2.54, 2.61, 2.75, 2.87, 2.93, 2.96, 3.06]}, "next_atom_beyond_those_A": 3.17, "Voronoi_volume_A3": 17.2, "Bader_charge_e": -0.03}, "top_over_the_lowest_form_eV": {"r²SCAN": 1.07}}, {"hop": 3, "between_forms": ["E", "C"], "atoms_that_move_A": [["Rh", 2.41]], "Rh_at_the_top": {"height_A": 0.04, "neighbours_A": {"Rh": [2.48, 2.49, 2.52, 2.58, 2.59]}, "next_atom_beyond_those_A": 2.92, "Voronoi_volume_A3": 17.1, "Bader_charge_e": 0.02}, "top_over_its_two_ends_eV": {"r²SCAN": [0.97, 1.09]}, "top_over_the_lowest_form_eV": {"r²SCAN": 1.17}}, {"hop": 4, "between_forms": ["one that isn't listed", "one that isn't listed"], "atoms_that_move_A": [["Rh", 2.46]], "Rh_at_the_top": {"height_A": 1.35, "neighbours_A": {"Rh": [2.38, 2.48], "Zn": [2.43]}, "next_atom_beyond_those_A": 2.77, "Voronoi_volume_A3": 17.2, "Bader_charge_e": -0.01}, "top_over_the_lowest_form_eV": {"r²SCAN": 1.22}}, {"hop": 5, "between_forms": ["one that isn't listed", "F"], "atoms_that_move_A": [["Rh", 2.36]], "Rh_at_the_top": {"height_A": 0.3, "neighbours_A": {"Zn": [2.4], "Rh": [2.49, 2.65, 2.66, 2.72, 2.98, 3.04]}, "next_atom_beyond_those_A": 3.15, "Voronoi_volume_A3": 17.6, "Bader_charge_e": -0.04}, "top_over_the_lowest_form_eV": {"r²SCAN": 1.25}}, {"hop": 6, "between_forms": ["E", "F"], "atoms_that_move_A": [["Rh", 2.91]], "Rh_at_the_top": {"height_A": 0.57, "neighbours_A": {"Rh": [2.42, 2.48, 2.55, 2.65, 2.74, 2.84, 2.85, 3.11], "Zn": [2.47]}, "next_atom_beyond_those_A": 3.49, "Voronoi_volume_A3": 16.5, "Bader_charge_e": -0.03}, "top_over_its_two_ends_eV": {"r²SCAN": [1.08, 1.07]}, "top_over_the_lowest_form_eV": {"r²SCAN": 1.28}}, {"hop": 7, "between_forms": ["one that isn't listed", "one that isn't listed"], "atoms_that_move_A": [["Rh", 2.38]], "Rh_at_the_top": {"height_A": 0.29, "neighbours_A": {"Rh": [2.43, 2.61, 2.62, 2.67], "Zn": [2.45]}, "next_atom_beyond_those_A": 3.04, "Voronoi_volume_A3": 17.5, "Bader_charge_e": -0.02}, "top_over_the_lowest_form_eV": {"r²SCAN": 1.31}}], "lowest_route_along_[1-10]": {"hops_in_a_repeat": 7, "repeat_A": {"[1-10]": 2.69, "[22-1]": 0.0}, "highest_hop": 3, "migration_barrier_eV": {"r²SCAN": 1.17, "PBEsol": 1.27, "RPBE": 1.08}}, "lowest_route_along_[22-1]": {"hops_in_a_repeat": 20, "repeat_A": {"[1-10]": 2.69, "[22-1]": 11.4}, "highest_hop": 7, "migration_barrier_eV": {"r²SCAN": 1.31, "PBEsol": 1.42, "RPBE": 1.23}}}, {"defect": "Zn as an interstitial, or on a site beside an interstitial Rh atom", "searched": {"PET-MAD": {"starts": 164, "forms": 40, "paths": 361}, "r²SCAN": {"forms": 8, "paths": 7, "further_tops_looked_at": 7}}, "forms": [{"form": "A", "Zn": {"height_A": 0.32, "neighbours_A": {"Rh": [2.34, 2.43, 2.44, 2.53, 2.53, 2.59, 2.59, 2.79, 2.82, 2.82]}, "next_atom_beyond_those_A": 3.31, "Voronoi_volume_A3": 12.8, "from_the_nearest_Rh_site_A": 0.93, "Bader_charge_e": 0.44}, "Rh_atom_farthest_off_a_site": {"height_A": 1.07, "neighbours_A": {"Rh": [2.32, 2.32, 2.53, 2.53, 2.65, 2.82, 2.82], "Zn": [2.34]}, "next_atom_beyond_those_A": 3.09, "Voronoi_volume_A3": 13.3, "from_the_nearest_Rh_site_A": 1.44}, "Zn_to_that_A": 2.34, "host_atoms_well_off_their_sites": 1, "over_the_lowest_form_eV": {"r²SCAN": 0.0}}, {"form": "B", "Zn": {"height_A": 2.67, "neighbours_A": {"Rh": [2.34, 2.45, 2.51, 2.56, 2.6, 2.7, 2.87, 2.88, 2.92]}, "next_atom_beyond_those_A": 3.2, "Voronoi_volume_A3": 14.4, "from_the_nearest_Rh_site_A": 0.56, "Bader_charge_e": 0.49}, "Rh_atom_farthest_off_a_site": {"height_A": 0.97, "neighbours_A": {"Rh": [2.33, 2.36, 2.46, 2.54, 2.7, 2.75, 2.86, 2.9], "Zn": [2.34]}, "next_atom_beyond_those_A": 3.12, "Voronoi_volume_A3": 13.1, "from_the_nearest_Rh_site_A": 1.32}, "Zn_to_that_A": 2.34, "host_atoms_well_off_their_sites": 2, "over_the_lowest_form_eV": {"r²SCAN": 0.0}}, {"form": "C", "Zn": {"height_A": 0.65, "neighbours_A": {"Rh": [2.35, 2.44, 2.48, 2.54, 2.55, 2.65, 2.71, 2.75, 2.77, 2.95, 3.02]}, "next_atom_beyond_those_A": 3.55, "Voronoi_volume_A3": 13.2, "from_the_nearest_Rh_site_A": 0.71, "Bader_charge_e": 0.48}, "Rh_atom_farthest_off_a_site": {"height_A": 1.77, "neighbours_A": {"Rh": [2.33, 2.33], "Zn": [2.35]}, "next_atom_beyond_those_A": 2.66, "Voronoi_volume_A3": 14.0, "from_the_nearest_Rh_site_A": 1.38}, "Zn_to_that_A": 2.35, "host_atoms_well_off_their_sites": 2, "over_the_lowest_form_eV": {"r²SCAN": 0.09}}, {"form": "D", "Zn": {"height_A": 0.85, "neighbours_A": {"Rh": [2.28, 2.34, 2.34, 2.43, 2.43, 2.6, 2.83, 2.84, 2.97, 2.98]}, "next_atom_beyond_those_A": 3.43, "Voronoi_volume_A3": 12.6, "from_the_nearest_Rh_site_A": 1.24, "Bader_charge_e": 0.4}, "host_atoms_well_off_their_sites": 1, "over_the_lowest_form_eV": {"r²SCAN": 0.13}}, {"form": "E", "Zn": {"height_A": 0.05, "neighbours_A": {"Rh": [2.54, 2.58, 2.6, 2.63, 2.67, 2.67, 2.73, 2.84, 3.02, 3.07, 3.07, 3.11, 3.19]}, "next_atom_beyond_those_A": 3.41, "Voronoi_volume_A3": 15.0, "from_the_nearest_Rh_site_A": 0.07, "Bader_charge_e": 0.51}, "Rh_atom_farthest_off_a_site": {"height_A": 1.02, "neighbours_A": {"Rh": [2.34, 2.35, 2.36, 2.5, 2.53, 2.68, 2.78, 2.82]}, "next_atom_beyond_those_A": 3.01, "Voronoi_volume_A3": 13.3, "from_the_nearest_Rh_site_A": 1.38}, "Zn_to_that_A": 3.07, "host_atoms_well_off_their_sites": 2, "over_the_lowest_form_eV": {"r²SCAN": 0.17}}], "lowest_form_over_the_lowest_state_of_Zn_here_eV": {"r²SCAN": 2.71, "PBEsol": 3.03, "RPBE": 2.59}, "main_hops": [{"hop": 1, "between_forms": ["A", "C"], "atoms_that_move_A": [["Zn", 1.62], ["Rh", 1.26], ["Rh", 1.12], ["Rh", 1.07]], "Zn_at_the_top": {"height_A": 0.6, "neighbours_A": {"Rh": [2.32, 2.42, 2.46, 2.46, 2.55, 2.67, 2.67, 2.83, 2.94, 2.96]}, "next_atom_beyond_those_A": 3.15, "Voronoi_volume_A3": 13.3, "Bader_charge_e": 0.48}, "top_over_its_two_ends_eV": {"r²SCAN": [0.17, 0.08]}, "top_over_the_lowest_form_eV": {"r²SCAN": 0.17}}, {"hop": 2, "between_forms": ["C", "A"], "atoms_that_move_A": [["Zn", 1.59], ["Rh", 1.23], ["Rh", 1.1], ["Rh", 1.04], ["Rh", 0.82]], "Zn_at_the_top": {"height_A": 0.5, "neighbours_A": {"Rh": [2.3, 2.32, 2.44, 2.45, 2.51, 2.59, 2.7, 2.74, 2.85, 2.95]}, "next_atom_beyond_those_A": 3.42, "Voronoi_volume_A3": 12.8, "Bader_charge_e": 0.44}, "top_over_its_two_ends_eV": {"r²SCAN": [0.11, 0.2]}, "top_over_the_lowest_form_eV": {"r²SCAN": 0.2}}, {"hop": 3, "between_forms": ["E", "D"], "atoms_that_move_A": [["Rh", 2.71], ["Rh", 1.46], ["Zn", 1.3]], "Zn_at_the_top": {"height_A": 0.25, "neighbours_A": {"Rh": [2.57, 2.61, 2.62, 2.65, 2.67, 2.72, 2.72, 2.8, 2.81, 2.82, 2.83, 2.97, 3.27]}, "next_atom_beyond_those_A": 3.75, "Voronoi_volume_A3": 14.3, "Bader_charge_e": 0.49}, "top_over_its_two_ends_eV": {"r²SCAN": [0.59, 0.63]}, "top_over_the_lowest_form_eV": {"r²SCAN": 0.76}}], "lowest_route_along_[1-10]": {"hops_in_a_repeat": 2, "repeat_A": {"[1-10]": 2.69, "[22-1]": 0.0}, "highest_hop": 2, "migration_barrier_eV": {"r²SCAN": 0.2, "PBEsol": 0.28, "RPBE": 0.23}}, "lowest_route_along_[22-1]": {"hops_in_a_repeat": 12, "repeat_A": {"[1-10]": 2.69, "[22-1]": 11.4}, "highest_hop": 3, "migration_barrier_eV": {"r²SCAN": 0.76, "PBEsol": 0.89, "RPBE": 0.7}}}], "result": {"in the perfect crystal": {"carried_in_r²SCAN_by": "Zn in place of Rh, with one Rh vacancy", "activation_energy_eV": {"r²SCAN": 3.48, "PBEsol": 3.81, "RPBE": 3.24}}, "along [1-10]": {"carried_in_r²SCAN_by": "Zn in place of Rh, with one Rh vacancy", "activation_energy_eV": {"r²SCAN": 2.5, "PBEsol": 2.78, "RPBE": 2.37}}, "along [22-1]": {"carried_in_r²SCAN_by": "Zn in place of Rh, with one Rh vacancy", "activation_energy_eV": {"r²SCAN": 2.64, "PBEsol": 2.93, "RPBE": 2.51}}, "segregation_energy_eV_negative_if_bound": {"r²SCAN": -0.27, "PBEsol": -0.28, "RPBE": -0.29}, "easiest_top_over_the_lowest_state_in_the_perfect_crystal_eV": {"r²SCAN": 2.23, "PBEsol": 2.5, "RPBE": 2.08}, "easiest_direction_less_the_perfect_crystal_eV": {"r²SCAN": -0.98, "PBEsol": -1.03, "RPBE": -0.88}, "agreement": "The methods agree on the sign. In r²SCAN, PBEsol and RPBE the activation energy is lower along the boundary. They span 0.15 eV, or 15% of the largest.", "with_the_segregation_energy_counted": {"about": "That difference plus the segregation energy is the change in the activation energy of the flux of Zn, while it's dilute and in equilibrium with the perfect crystal. A strongly bound one soon fills its sites, and then gains less.", "easiest_direction_less_the_perfect_crystal_eV": {"r²SCAN": -1.25, "PBEsol": -1.31, "RPBE": -1.16}, "agreement": "The methods agree on the sign. In r²SCAN, PBEsol and RPBE that flux has a lower activation energy along the boundary. They span 0.15 eV, or 11% of the largest."}, "log10_rates": {"about": "The common logarithm of (kT/h) exp(−E/kT), per second, with that activation energy as E. The prefactor is assumed, and entropies and correlation are left out, so it may be off by a few powers of ten.", "at_100_C": {"easiest direction": {"r²SCAN": -20.9, "PBEsol": -24.7, "RPBE": -19.1, "spread": 5.6}, "perfect crystal": {"r²SCAN": -34.1, "PBEsol": -38.6, "RPBE": -30.9, "spread": 7.7}}, "at_400_C": {"easiest direction": {"r²SCAN": -5.6, "PBEsol": -7.7, "RPBE": -4.6, "spread": 3.1}, "perfect crystal": {"r²SCAN": -12.9, "PBEsol": -15.4, "RPBE": -11.1, "spread": 4.3}}}}, "structures": {"of": "Zn in place of Rh, with one Rh vacancy, at the boundary, relaxed in r²SCAN", "cell_A": [[10.7498, 0.0, 0.0], [5.3749, 11.4019, 0.0], [0.0, 0.0, 24.5042]], "boundary_at_z_A": 12.25, "symbols": "Rh Rh Rh Rh Rh Rh Rh Rh Rh Rh Rh Rh Rh Rh Rh Rh Rh Rh Rh Rh Rh Rh Rh Rh Rh Rh Rh Rh Rh Rh Rh Rh Rh Rh Rh Rh Rh Rh Rh Rh Rh Rh Rh Rh Rh Rh Rh Rh Rh Rh Rh Rh Rh Rh Rh Rh Rh Rh Rh Rh Rh Rh Rh Rh Rh Rh Rh Rh Rh Rh Rh Rh Rh Rh Rh Rh Rh Rh Rh Rh Rh Rh Rh Rh Rh Rh Rh Rh Rh Rh Rh Rh Rh Rh Rh Rh Rh Rh Rh Rh Rh Rh Rh Rh Rh Rh Rh Rh Rh Rh Rh Rh Rh Rh Rh Rh Rh Rh Rh Rh Rh Rh Rh Rh Rh Rh Rh Rh Rh Rh Rh Rh Rh Rh Rh Rh Rh Rh Rh Rh Rh Rh Rh Rh Rh Rh Rh Rh Rh Rh Rh Rh Rh Rh Rh Rh Rh Rh Rh Rh Rh Rh Rh Rh Rh Rh Rh Rh Rh Rh Rh Rh Rh Rh Rh Rh Rh Rh Rh Rh Rh Rh Rh Rh Rh Rh Rh Rh Rh Rh Rh Rh Rh Rh Rh Rh Rh Rh Rh Rh Rh Rh Rh Rh Rh Rh Rh Rh Rh Rh Rh Rh Rh Rh Zn", "lowest_form_A": [[0.67, 2.84, 0.06], [0.67, 10.68, 0.66], [0.67, 6.33, 1.08], [2.02, 1.38, 1.73], [0.67, 7.08, 22.78], [2.02, 0.63, 23.42], [2.02, 4.98, 23.85], [2.02, 8.54, 24.44], [3.36, 2.84, 0.06], [3.36, 10.68, 0.66], [3.36, 6.33, 1.08], [4.7, 1.38, 1.73], [3.36, 7.08, 22.78], [4.7, 0.63, 23.42], [4.7, 4.98, 23.85], [4.7, 8.54, 24.44], [6.05, 2.84, 0.06], [6.05, 10.68, 0.66], [6.05, 6.33, 1.08], [7.39, 1.38, 1.73], [6.05, 7.08, 22.78], [7.39, 0.63, 23.42], [7.39, 4.98, 23.85], [7.39, 8.54, 24.44], [8.73, 2.84, 0.06], [8.73, 10.68, 0.66], [8.73, 6.33, 1.08], [10.08, 1.38, 1.73], [8.73, 7.08, 22.78], [10.08, 0.63, 23.42], [10.08, 4.98, 23.85], [10.08, 8.54, 24.44], [2.02, 4.12, 2.23], [0.67, 8.62, 2.24], [0.67, 11.06, 3.2], [2.02, 6.62, 3.38], [0.67, 2.26, 3.85], [2.02, 9.16, 4.45], [0.67, 4.72, 4.66], [2.02, 0.37, 5.34], [0.67, 7.22, 5.64], [2.02, 2.85, 6.14], [0.67, 9.87, 6.64], [2.02, 5.32, 6.94], [0.68, 0.97, 7.61], [2.01, 7.93, 7.83], [0.68, 3.43, 8.45], [2.01, 10.48, 8.9], [0.68, 6.03, 9.08], [0.67, 8.5, 10.04], [2.02, 1.56, 10.02], [2.03, 4.3, 10.59], [0.63, 10.83, 11.23], [0.67, 6.42, 11.6], [2.01, 8.56, 12.32], [2.0, 0.73, 12.9], [2.01, 5.09, 13.34], [0.66, 10.08, 13.94], [0.67, 7.27, 14.46], [2.01, 2.78, 14.46], [2.01, 0.35, 15.43], [0.67, 4.78, 15.62], [2.0, 9.14, 16.07], [0.67, 2.25, 16.68], [2.02, 6.67, 16.89], [0.66, 11.02, 17.56], [2.02, 4.18, 17.87], [0.67, 8.55, 18.36], [2.01, 1.52, 18.87], [0.67, 6.08, 19.17], [2.01, 10.43, 19.83], [0.67, 3.46, 20.06], [2.01, 7.97, 20.65], [0.67, 0.92, 21.13], [2.01, 5.36, 21.3], [2.02, 2.92, 22.26], [0.67, 9.82, 22.27], [4.7, 4.12, 2.23], [3.36, 8.62, 2.24], [3.36, 11.06, 3.2], [4.7, 6.62, 3.38], [3.36, 2.26, 3.85], [4.7, 9.16, 4.46], [3.36, 4.72, 4.66], [4.7, 0.37, 5.34], [3.36, 7.22, 5.64], [4.7, 2.85, 6.14], [3.36, 9.87, 6.64], [4.7, 5.31, 6.94], [3.36, 0.97, 7.6], [4.7, 7.92, 7.82], [3.36, 3.42, 8.43], [4.7, 10.47, 8.89], [3.36, 6.03, 9.07], [3.36, 8.47, 10.02], [4.71, 1.56, 10.03], [4.7, 4.3, 10.55], [3.36, 10.76, 11.18], [3.37, 6.41, 11.6], [3.44, 2.72, 12.18], [4.7, 8.55, 12.32], [4.7, 5.01, 13.3], [3.36, 10.02, 13.98], [3.36, 7.29, 14.49], [4.69, 2.73, 14.47], [4.7, 0.36, 15.39], [3.36, 4.77, 15.61], [4.7, 9.14, 16.09], [3.37, 2.23, 16.69], [4.7, 6.67, 16.89], [3.36, 11.02, 17.57], [4.7, 4.18, 17.87], [3.36, 8.55, 18.36], [4.7, 1.52, 18.86], [3.36, 6.08, 19.17], [4.7, 10.43, 19.84], [3.36, 3.46, 20.06], [4.7, 7.97, 20.65], [3.36, 0.92, 21.13], [4.7, 5.36, 21.3], [4.7, 2.92, 22.26], [3.36, 9.82, 22.27], [7.39, 4.12, 2.23], [6.05, 8.62, 2.24], [6.05, 11.06, 3.2], [7.39, 6.62, 3.38], [6.05, 2.26, 3.85], [7.39, 9.16, 4.45], [6.05, 4.72, 4.66], [7.39, 0.37, 5.34], [6.05, 7.22, 5.64], [7.39, 2.85, 6.14], [6.05, 9.87, 6.65], [7.39, 5.32, 6.94], [6.05, 0.97, 7.6], [7.4, 7.92, 7.83], [6.05, 3.43, 8.42], [7.4, 10.48, 8.9], [6.04, 6.03, 9.07], [6.05, 8.48, 10.02], [7.4, 1.57, 10.04], [7.39, 4.32, 10.55], [6.06, 10.76, 11.19], [6.04, 6.41, 11.6], [6.02, 2.76, 12.18], [7.39, 8.56, 12.32], [7.41, 0.71, 12.92], [7.39, 5.06, 13.33], [6.04, 10.03, 13.96], [6.04, 7.27, 14.46], [7.39, 2.77, 14.48], [7.39, 0.34, 15.44], [6.04, 4.77, 15.61], [7.4, 9.14, 16.07], [6.04, 2.23, 16.68], [7.38, 6.67, 16.89], [6.05, 11.03, 17.56], [7.39, 4.18, 17.87], [6.05, 8.55, 18.36], [7.39, 1.53, 18.86], [6.05, 6.08, 19.17], [7.39, 10.43, 19.83], [6.05, 3.46, 20.06], [7.39, 7.97, 20.65], [6.04, 0.92, 21.12], [7.39, 5.36, 21.3], [7.39, 2.92, 22.26], [6.05, 9.82, 22.27], [10.08, 4.12, 2.23], [8.73, 8.62, 2.24], [8.73, 11.06, 3.2], [10.08, 6.62, 3.38], [8.74, 2.26, 3.85], [10.08, 9.16, 4.45], [8.74, 4.72, 4.66], [10.08, 0.37, 5.34], [8.74, 7.22, 5.64], [10.08, 2.85, 6.14], [8.74, 9.87, 6.64], [10.08, 5.32, 6.94], [8.73, 0.97, 7.6], [10.08, 7.93, 7.83], [8.74, 3.43, 8.43], [10.08, 10.5, 8.91], [8.73, 6.04, 9.08], [8.74, 8.5, 10.04], [10.08, 1.56, 10.02], [10.08, 4.32, 10.56], [8.78, 10.84, 11.22], [8.73, 6.42, 11.61], [8.69, 2.85, 12.2], [10.08, 8.56, 12.33], [10.09, 0.74, 12.89], [10.08, 5.08, 13.33], [8.74, 10.08, 13.95], [8.72, 7.3, 14.48], [10.09, 2.79, 14.49], [10.08, 0.35, 15.44], [8.73, 4.78, 15.62], [10.08, 9.14, 16.05], [8.73, 2.24, 16.69], [10.08, 6.68, 16.9], [8.73, 11.02, 17.56], [10.08, 4.18, 17.87], [8.74, 8.55, 18.36], [10.08, 1.52, 18.87], [8.73, 6.08, 19.17], [10.08, 10.42, 19.84], [8.73, 3.47, 20.06], [10.08, 7.97, 20.65], [8.73, 0.92, 21.12], [10.08, 5.36, 21.3], [10.08, 2.92, 22.26], [8.73, 9.82, 22.27], [0.67, 2.85, 12.16]], "top_of_the_easiest_route_A": [[0.67, 2.84, 0.06], [0.67, 10.68, 0.66], [0.67, 6.33, 1.08], [2.02, 1.38, 1.73], [0.67, 7.08, 22.78], [2.02, 0.63, 23.42], [2.02, 4.98, 23.85], [2.02, 8.54, 24.44], [3.36, 2.84, 0.06], [3.36, 10.68, 0.66], [3.36, 6.33, 1.08], [4.7, 1.38, 1.73], [3.36, 7.08, 22.78], [4.7, 0.63, 23.42], [4.7, 4.98, 23.85], [4.7, 8.54, 24.44], [6.05, 2.84, 0.06], [6.05, 10.68, 0.66], [6.05, 6.33, 1.08], [7.39, 1.38, 1.73], [6.05, 7.08, 22.78], [7.39, 0.63, 23.42], [7.39, 4.98, 23.85], [7.39, 8.54, 24.44], [8.73, 2.84, 0.06], [8.73, 10.68, 0.66], [8.73, 6.33, 1.08], [10.08, 1.38, 1.73], [8.73, 7.08, 22.78], [10.08, 0.63, 23.42], [10.08, 4.98, 23.85], [10.08, 8.54, 24.44], [2.01, 4.12, 2.22], [0.67, 8.63, 2.24], [0.67, 11.07, 3.2], [2.01, 6.62, 3.38], [0.67, 2.27, 3.85], [2.01, 9.17, 4.44], [0.67, 4.73, 4.66], [2.01, 0.39, 5.33], [0.67, 7.24, 5.64], [2.01, 2.86, 6.14], [0.67, 9.88, 6.62], [2.01, 5.34, 6.94], [0.67, 1.0, 7.6], [2.0, 7.95, 7.84], [0.67, 3.48, 8.45], [2.01, 10.47, 8.9], [0.68, 6.06, 9.13], [0.67, 8.46, 10.08], [2.02, 1.6, 10.01], [2.02, 4.37, 10.55], [1.27, 7.27, 12.3], [0.68, 2.84, 12.17], [2.02, 0.7, 12.92], [2.08, 5.01, 13.24], [0.7, 9.89, 13.9], [0.65, 7.28, 14.74], [2.02, 2.75, 14.48], [2.02, 0.31, 15.45], [0.7, 4.76, 15.6], [2.03, 9.13, 16.08], [0.66, 2.21, 16.67], [2.03, 6.65, 16.92], [0.68, 11.01, 17.57], [2.03, 4.15, 17.86], [0.68, 8.54, 18.38], [2.02, 1.52, 18.86], [0.68, 6.06, 19.18], [2.02, 10.42, 19.85], [0.68, 3.46, 20.06], [2.02, 7.96, 20.66], [0.67, 0.91, 21.13], [2.02, 5.36, 21.3], [2.02, 2.92, 22.26], [0.67, 9.82, 22.28], [4.7, 4.13, 2.23], [3.36, 8.63, 2.24], [3.36, 11.07, 3.2], [4.7, 6.63, 3.38], [3.36, 2.27, 3.85], [4.69, 9.17, 4.45], [3.35, 4.73, 4.67], [4.7, 0.39, 5.33], [3.35, 7.24, 5.64], [4.7, 2.86, 6.13], [3.36, 9.88, 6.62], [4.7, 5.34, 6.93], [3.36, 0.99, 7.61], [4.69, 7.95, 7.82], [3.35, 3.46, 8.41], [4.68, 10.49, 8.87], [3.36, 6.06, 9.06], [3.32, 8.5, 10.07], [4.69, 1.62, 9.99], [4.72, 4.32, 10.53], [3.39, 10.8, 11.15], [3.48, 6.41, 11.56], [3.38, 2.82, 12.17], [4.71, 8.56, 12.3], [4.71, 0.67, 12.89], [4.76, 5.03, 13.32], [3.33, 9.96, 13.9], [3.31, 7.25, 14.39], [4.72, 2.75, 14.48], [4.73, 0.3, 15.42], [3.37, 4.76, 15.6], [4.69, 9.12, 16.07], [3.38, 2.2, 16.67], [4.71, 6.66, 16.88], [3.36, 11.01, 17.57], [4.71, 4.16, 17.85], [3.36, 8.54, 18.37], [4.71, 1.51, 18.87], [3.37, 6.06, 19.17], [4.71, 10.42, 19.85], [3.37, 3.46, 20.05], [4.7, 7.96, 20.65], [3.36, 0.92, 21.12], [4.71, 5.35, 21.31], [4.7, 2.92, 22.26], [3.36, 9.82, 22.28], [7.39, 4.13, 2.24], [6.04, 8.63, 2.24], [6.04, 11.07, 3.2], [7.39, 6.63, 3.38], [6.04, 2.28, 3.85], [7.39, 9.17, 4.45], [6.04, 4.74, 4.66], [7.39, 0.39, 5.33], [6.03, 7.24, 5.64], [7.39, 2.86, 6.14], [6.04, 9.89, 6.62], [7.39, 5.33, 6.93], [6.04, 0.98, 7.61], [7.38, 7.95, 7.81], [6.05, 3.45, 8.41], [7.38, 10.5, 8.86], [6.05, 6.05, 9.06], [6.03, 8.49, 10.01], [7.4, 1.62, 10.0], [7.41, 4.33, 10.54], [6.04, 10.8, 11.16], [6.1, 6.43, 11.61], [6.06, 2.81, 12.17], [7.37, 8.58, 12.31], [7.38, 0.66, 12.9], [7.46, 5.04, 13.3], [6.03, 10.01, 13.98], [6.03, 7.27, 14.48], [7.41, 2.76, 14.47], [7.39, 0.31, 15.42], [6.07, 4.76, 15.61], [7.38, 9.12, 16.09], [6.06, 2.22, 16.68], [7.39, 6.66, 16.89], [6.04, 11.01, 17.57], [7.4, 4.17, 17.86], [6.04, 8.54, 18.37], [7.4, 1.51, 18.87], [6.05, 6.06, 19.16], [7.4, 10.42, 19.85], [6.05, 3.46, 20.05], [7.39, 7.96, 20.65], [6.05, 0.92, 21.12], [7.39, 5.35, 21.31], [7.39, 2.92, 22.26], [6.05, 9.82, 22.27], [10.08, 4.13, 2.23], [8.73, 8.63, 2.24], [8.73, 11.07, 3.2], [10.08, 6.63, 3.38], [8.73, 2.28, 3.85], [10.08, 9.17, 4.44], [8.73, 4.74, 4.67], [10.07, 0.39, 5.33], [8.74, 7.24, 5.64], [10.08, 2.86, 6.13], [8.73, 9.88, 6.62], [10.08, 5.34, 6.94], [8.72, 0.99, 7.61], [10.09, 7.95, 7.83], [8.74, 3.46, 8.41], [10.07, 10.49, 8.88], [8.74, 6.06, 9.06], [8.72, 8.5, 9.99], [10.08, 1.6, 10.01], [10.09, 4.37, 10.57], [8.71, 10.8, 11.14], [8.77, 6.44, 11.58], [8.74, 2.83, 12.17], [9.95, 8.65, 12.25], [10.08, 0.71, 12.92], [10.21, 5.18, 13.26], [8.73, 10.02, 13.99], [8.74, 7.28, 14.44], [10.09, 2.81, 14.45], [10.06, 0.32, 15.43], [8.76, 4.78, 15.59], [10.07, 9.12, 16.11], [8.74, 2.22, 16.67], [10.07, 6.65, 16.94], [8.74, 11.01, 17.57], [10.09, 4.15, 17.87], [8.73, 8.54, 18.38], [10.08, 1.52, 18.87], [8.73, 6.06, 19.18], [10.08, 10.42, 19.85], [8.74, 3.46, 20.05], [10.08, 7.96, 20.66], [8.74, 0.91, 21.13], [10.08, 5.35, 21.31], [10.08, 2.92, 22.26], [8.74, 9.82, 22.28], [0.68, 10.82, 11.12]]}, "run_times": ["search for forms and paths on the learned potential PET-MAD, 22 runs (107 to 217 atoms): 2 to 2,204 s each on 8 vCPUs (AMD EPYC, Intel Xeon).", "search for forms and paths on the learned potential PET-MAD, 2 runs (215 to 217 atoms): 2,385 to 3,702 s each on 16 vCPUs (Intel Xeon).", "force constants on the learned potential PET-MAD, from which DFT's optimiser starts, 31 runs (215 to 217 atoms): 63 to 446 s each on 8 vCPUs (AMD EPYC, Intel Xeon).", "r²SCAN relaxations of forms, paths and saddles in the DFT code, 35 runs (215 to 217 atoms): 15 to 178 s each on one H100.", "r²SCAN single point, with a search for lower electronic states, in the DFT code, 31 runs (107 to 217 atoms): 33 to 126 s each on one H100.", "PBEsol stresses of the perfect crystal, for its lattice, in the DFT code (1 atoms): 6 s on 16 vCPUs (AMD EPYC).", "PBEsol single point, with a search for lower electronic states, in the DFT code, 11 runs (215 to 217 atoms): 35 to 46 s each on one H100.", "RPBE stresses of the perfect crystal, for its lattice, in the DFT code (1 atoms): 5 s on 16 vCPUs (AMD EPYC).", "RPBE single point, with a search for lower electronic states, in the DFT code, 11 runs (215 to 217 atoms): 39 to 54 s each on one H100.", "r²SCAN single point, with a search for lower electronic states, in the DFT code, 2 runs (108 to 216 atoms): 39 to 89 s each on one H200.", "PBEsol single point, with a search for lower electronic states, in the DFT code (216 atoms): 39 s on one H200.", "RPBE single point, with a search for lower electronic states, in the DFT code (216 atoms): 42 s on one H200.", "r²SCAN relaxations of forms, paths and saddles in the DFT code, 6 runs (107 to 108 atoms): 239 to 545 s each on 8 vCPUs (AMD EPYC, AMD EPYC 9755).", "PBEsol single point, with a search for lower electronic states, in the DFT code, 5 runs (107 to 108 atoms): 139 to 459 s each on 8 vCPUs (AMD EPYC, AMD EPYC 9755).", "RPBE single point, with a search for lower electronic states, in the DFT code, 5 runs (107 to 108 atoms): 259 to 448 s each on 8 vCPUs (AMD EPYC, AMD EPYC 9755)."]}